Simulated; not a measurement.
{"formula": "La8PdZn2", "space_group": "C2/m", "property": "plasma frequency and Fermi velocity", "method": {"name": "r²SCAN", "program": "The DFT code and BoltzTraP2 26.3.1", "known_error": "In our tests on 28 metals, its plasma frequencies missed the measured ones by 13% in the median and were mostly too high, most of all in the magnets Fe and FeSn, at 1.7 and 2.6 times the measured."}, "notes": ["BoltzTraP2 interpolated the bands from 1332 irreducible k-points. The sums over the Fermi surface are at 300 K, without spin–orbit coupling. The plasma frequency is Drude's, unscreened. All electrons are taken to have one mean free path λ, which isn't calculated. Correlations that make electrons heavier are left out."], "values": {"plasma_frequency_eV": 2.3, "rms_fermi_velocity_1e5_m_per_s": 2.5, "resistivity_times_mean_free_path_1e-16_ohm_m2": 25.1, "lowest_plasma_frequency_eV": 1.98, "highest_plasma_frequency_eV": 2.62, "resistivity_times_mean_free_path_along_best_axis_1e-16_ohm_m2": 19.3, "resistivity_times_mean_free_path_along_worst_axis_1e-16_ohm_m2": 31.7}, "structure": {"cell": {"a": 18.746, "b": 5.308, "c": 6.92, "beta": 100.76}, "sites": [["La", "4i", 0.0896, 0, 0.4404], ["La", "4i", 0.1595, 0, 0.9504], ["La", "4i", 0.2982, 0, 0.6913], ["La", "4i", 0.4721, 0, 0.2146], ["Pd", "2a", 0, 0, 0], ["Zn", "4i", 0.3052, 0, 0.2563]], "relaxed_in": "r²SCAN", "starting_structure": "a calculated one from the Alexandria database"}, "ground_state": {"method": "r²SCAN", "program": "dft", "energy_above_hull_meV_per_atom": 35, "magnetic_order": "none"}, "notes_on_the_results": {"notes": ["The plasma frequency is 2.62 eV along b, 2.26 at 23° from c and 1.98 at 13° from [101], with a root mean square of 2.30. On their own k-mesh, these sums have 1.00 states per eV and atom at the Fermi level.", "The resistivity times λ is 19.3 × 10⁻¹⁶ Ω m² along b, 27.6 at 23° from c and 31.7 at 12° from [101], with a harmonic mean of 25.1."]}, "run_times": {"this_property": ["r²SCAN single point with band energies, 7 runs (11 atoms, 144 k-points): from 19 s (bands at 69 k-points) to 91 s (bands at 1,332 k-points) on 16 vCPUs (AMD EPYC), summing to 5.0 min.", "BoltzTraP2, band interpolation and Boltzmann transport, 4 runs (11 atoms, 10 bands): from 2 s (69 irreducible k-points) to 10 s (1,332 irreducible k-points) on 4 vCPUs (AMD EPYC), summing to 18 s.", "Together these used 81 vCPU-minutes."]}}